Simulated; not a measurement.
{"series": "Binding of NH₂OH, to give Ru(III) with n × hydroxylamine, at a net charge of +3", "what_changes": "the number of ligands, n", "about": "These values are gathered from the members' own records, and the series may have further members that aren't given here. A pair of members is compared in the methods that have both. The methods disagree on it if two put it in opposite orders, each by more than any stated margin, and it's otherwise too close to tell if one is within that margin. Signs are counted likewise. A percentage is null where the mean size is within the margin. Agreement between methods doesn't show that they're right.", "quantities": [{"quantity": "log₁₀ K of binding, with 12 outer waters", "methods_and_checks": ["Single points in def2-TZVPD and SMD water, with any CCSD(T) in a local approximation (DLPNO) and near its basis limit, on B3LYP-D4's structures and vibrations of the lowest forms that a learned potential proposed, at 25 °C. Any CCSD(T) has ωB97M-V's outer waters. All methods share their arrangements, which scatter by about 6 kJ/mol a solute, so small differences between members may be chance. Against 553 binding constants that were measured, or follow from measured constants, ωB97M-V's values with 12 outer waters were 2.5 powers of ten off on average (50% of their mean size), with a mean error of +1.8. The other methods' average misses were: PBE0-D3(BJ) 3.3, r²SCAN-D4 2.9, CCSD(T) 2.5 (on 131). Between like-charged cases that differ only in the ion or the ligand, the 2741 changes were off by 67% of their measured mean size, and 92% of the 1754 of a power of ten or more had the right sign. Within one oxidation state, the 2708 changes were off by 67% of their measured mean size, and 92% of the 1736 of a power of ten or more had the right sign. The check of ωB97M-V, whose marks were 2 powers of ten, 50% and 85%, was missed."], "members": [{"member": "n = 1", "note": "[Ru(H₂O)₆]³⁺ + NH₂OH ⇌ [Ru(NH₂OH)(H₂O)₅]³⁺ + H₂O.", "ωB97M-V": 7.4, "PBE0-D3(BJ)": 8.6, "r²SCAN-D4": 8.6}, {"member": "n = 2", "note": "[Ru(NH₂OH)(H₂O)₅]³⁺ + NH₂OH ⇌ [Ru(NH₂OH)₂(H₂O)₄]³⁺ + H₂O.", "ωB97M-V": 7.0, "PBE0-D3(BJ)": 7.5, "r²SCAN-D4": 8.8}, {"member": "n = 3", "note": "[Ru(NH₂OH)₂(H₂O)₄]³⁺ + NH₂OH ⇌ [Ru(NH₂OH)₃(H₂O)₃]³⁺ + H₂O.", "ωB97M-V": 5.7, "PBE0-D3(BJ)": 6.8, "r²SCAN-D4": 7.0}], "agreement": {"margin": 0.5, "all methods": {"on_each_member's_sign": {"agree": 3, "disagree": 0}, "on_each_pair's_order": {"agree": 2, "disagree": 0, "too_close_to_tell": 1}}, "PBE0-D3(BJ) against ωB97M-V": {"on_each_member's_sign": {"agree": 3, "disagree": 0}, "on_each_pair's_order": {"agree": 2, "disagree": 0, "too_close_to_tell": 1}, "mean_difference": 0.933, "mean_absolute_difference_as_percent_of_the_mean_size": 13.9, "mean_absolute_difference_in_changes_between_members_as_percent_of_their_mean_size": 41.2}, "r²SCAN-D4 against ωB97M-V": {"on_each_member's_sign": {"agree": 3, "disagree": 0}, "on_each_pair's_order": {"agree": 2, "disagree": 0, "too_close_to_tell": 1}, "mean_difference": 1.43, "mean_absolute_difference_as_percent_of_the_mean_size": 21.4, "mean_absolute_difference_in_changes_between_members_as_percent_of_their_mean_size": 35.3}}}, {"quantity": "log₁₀ K of binding, with no outer waters", "methods_and_checks": ["Single points in def2-TZVPD and SMD water, with any CCSD(T) in a local approximation (DLPNO) and near its basis limit, on B3LYP-D4's structures and vibrations of the lowest forms that a learned potential proposed, at 25 °C. Each species' form was chosen by ωB97M-V, allowing for outer waters, and so needn't be its lowest without them, or in another method. Against 553 binding constants that were measured, or follow from measured constants, ωB97M-V's values with no outer waters were 9.3 powers of ten off on average (185% of their mean size), with a mean error of +9.3. The other methods' average misses were: PBE0-D3(BJ) 10.0, r²SCAN-D4 10.1, LC-ωPBE-D3(BJ) 10.4, CCSD(T) 9.1 (on 188). Between like-charged cases that differ only in the ion or the ligand, the 2741 changes were off by 121% of their measured mean size, and 93% of the 1754 of a power of ten or more had the right sign. Within one oxidation state, the 2708 changes were off by 120% of their measured mean size, and 93% of the 1736 of a power of ten or more had the right sign. The check of ωB97M-V, whose marks were 2 powers of ten, 50% and 85%, was missed."], "members": [{"member": "n = 1", "note": "[Ru(H₂O)₆]³⁺ + NH₂OH ⇌ [Ru(NH₂OH)(H₂O)₅]³⁺ + H₂O.", "ωB97M-V": 9.9, "PBE0-D3(BJ)": 11.4, "r²SCAN-D4": 11.6, "LC-ωPBE-D3(BJ)": 10.9}, {"member": "n = 2", "note": "[Ru(NH₂OH)(H₂O)₅]³⁺ + NH₂OH ⇌ [Ru(NH₂OH)₂(H₂O)₄]³⁺ + H₂O.", "ωB97M-V": 8.7, "PBE0-D3(BJ)": 9.9, "r²SCAN-D4": 11.0, "LC-ωPBE-D3(BJ)": 8.7}, {"member": "n = 3", "note": "[Ru(NH₂OH)₂(H₂O)₄]³⁺ + NH₂OH ⇌ [Ru(NH₂OH)₃(H₂O)₃]³⁺ + H₂O.", "ωB97M-V": 7.6, "PBE0-D3(BJ)": 9.2, "r²SCAN-D4": 10.4, "LC-ωPBE-D3(BJ)": 8.5}], "agreement": {"margin": 0.5, "all methods": {"on_each_member's_sign": {"agree": 3, "disagree": 0}, "on_each_pair's_order": {"agree": 2, "disagree": 0, "too_close_to_tell": 1}}, "PBE0-D3(BJ) against ωB97M-V": {"on_each_member's_sign": {"agree": 3, "disagree": 0}, "on_each_pair's_order": {"agree": 3, "disagree": 0}, "mean_difference": 1.43, "mean_absolute_difference_as_percent_of_the_mean_size": 16.4, "mean_absolute_difference_in_changes_between_members_as_percent_of_their_mean_size": 17.4}, "r²SCAN-D4 against ωB97M-V": {"on_each_member's_sign": {"agree": 3, "disagree": 0}, "on_each_pair's_order": {"agree": 3, "disagree": 0}, "mean_difference": 2.27, "mean_absolute_difference_as_percent_of_the_mean_size": 26.0, "mean_absolute_difference_in_changes_between_members_as_percent_of_their_mean_size": 47.8}, "LC-ωPBE-D3(BJ) against ωB97M-V": {"on_each_member's_sign": {"agree": 3, "disagree": 0}, "on_each_pair's_order": {"agree": 2, "disagree": 0, "too_close_to_tell": 1}, "mean_difference": 0.633, "mean_absolute_difference_as_percent_of_the_mean_size": 7.3, "mean_absolute_difference_in_changes_between_members_as_percent_of_their_mean_size": 43.5}}}, {"quantity": "the product's shortest bond from the centre to that ligand, in Å", "methods_and_checks": ["B3LYP-D4 in C-PCM water, with no outer waters. Each species' form was chosen by ωB97M-V, allowing for outer waters, and so needn't be its lowest without them, or in another method."], "members": [{"member": "n = 1", "note": "In [Ru(NH₂OH)(H₂O)₅]³⁺.", "B3LYP-D4": 2.067}, {"member": "n = 2", "note": "In [Ru(NH₂OH)₂(H₂O)₄]³⁺.", "B3LYP-D4": 1.937}, {"member": "n = 3", "note": "In [Ru(NH₂OH)₃(H₂O)₃]³⁺.", "B3LYP-D4": 1.957}]}]}